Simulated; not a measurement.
{"formula": "ScTaRu2", "space_group": "P4/mmm", "property": "plasma frequency and Fermi velocity", "method": {"name": "r²SCAN", "program": "The DFT code and BoltzTraP2 26.3.1", "known_error": "In our tests on 28 metals, its plasma frequencies missed the measured ones by 13% in the median and were mostly too high, most of all in the magnets Fe and FeSn, at 1.7 and 2.6 times the measured."}, "notes": ["BoltzTraP2 interpolated the bands from 294 irreducible k-points. The sums over the Fermi surface are at 300 K, without spin–orbit coupling. The plasma frequency is Drude's, unscreened. All electrons are taken to have one mean free path λ, which isn't calculated. Correlations that make electrons heavier are left out."], "structure": {"cell": {"a": 4.482, "c": 3.158}, "sites": [["Sc", "1a", 0, 0, 0], ["Ta", "1c", 0.5, 0.5, 0], ["Ru", "2e", 0, 0.5, 0.5]], "relaxed_in": "r²SCAN", "starting_structure": "a calculated one from the Open Quantum Materials Database"}, "values": {"plasma_frequency_eV": 4.44, "rms_fermi_velocity_1e5_m_per_s": 7.92, "resistivity_times_mean_free_path_1e-16_ohm_m2": 20.1, "lowest_plasma_frequency_eV": 4.3, "highest_plasma_frequency_eV": 4.7, "resistivity_times_mean_free_path_along_best_axis_1e-16_ohm_m2": 18.2, "resistivity_times_mean_free_path_along_worst_axis_1e-16_ohm_m2": 21.2}, "ground_state": {"method": "r²SCAN", "program": "dft", "energy_above_hull_meV_per_atom": 20, "magnetic_order": "none"}, "notes_on_the_results": {"notes": ["The plasma frequency is 4.30 eV in the ab plane and 4.70 along c, with a root mean square of 4.44. On their own k-mesh, these sums have 0.19 states per eV and atom at the Fermi level.", "The resistivity times λ is 21.2 × 10⁻¹⁶ Ω m² in the ab plane and 18.2 along c, with a harmonic mean of 20.1.", "The remaining notes are on the crystal's structure and ground state.", "The crystal lies 20 meV per atom above another structure of this formula, one from the Materials Project in space group Fm-3m."]}, "run_times": {"this_property": ["r²SCAN single point with band energies, 3 runs (4 atoms, 648 k-points): from 9 s (bands at 320 k-points) to 12 s (bands at 294 k-points) on 4 vCPUs (Intel Xeon), summing to 31 s.", "BoltzTraP2, band interpolation and Boltzmann transport, 2 runs (4 atoms, 7 bands): 11 s (294 irreducible k-points) and 13 s (125 irreducible k-points) on 4 vCPUs (AMD EPYC).", "Together these used 3.7 vCPU-minutes."]}}